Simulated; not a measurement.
{"formula": "BaAgP", "space_group": "P-6m2", "property": "band gap under pressure", "method": {"name": "r²SCAN+rVV10, from cells of slightly less and more volume with the shape and atoms relaxed, at 0 K", "program": "dft", "known_error": "In our tests of r²SCAN on nine mostly stiff crystals without moments, the gap's dE/d ln V was on average 1.0 eV from the measured one and its dE/dP 7 meV per GPa, though a soft crystal's error per GPa can be many times that."}, "caution": "Some of these results are doubtful; see the notes after them.", "values": {"gap_slope_with_pressure_meV_per_GPa": -1.9, "gap_slope_with_log_volume_eV": 0.11, "least_direct_gap_slope_with_log_volume_eV": -3.32, "hydrostatic_bulk_modulus_GPa": 57.8}, "structure": {"cell": {"a": 4.443, "c": 4.52}, "sites": [["Ba", "1a", 0, 0, 0], ["Ag", "1d", "1/3", "2/3", 0.5], ["P", "1f", "2/3", "1/3", 0.5]], "relaxed_in": "r²SCAN+rVV10", "starting_structure": "a calculated one from the Alexandria database"}, "ground_state": {"method": "r²SCAN+rVV10", "program": "dft", "energy_above_hull_meV_per_atom": 21, "band_gap_eV": 0.32, "magnetic_order": "none"}, "notes_on_the_results": {"notes": ["With 1% less and more volume (steps of 0.01 in ln V), and the shape and atoms relaxed, the pressure changes by +0.59 and −0.56 GPa, which is a bulk modulus of 57.8 GPa. Each 1% of volume changes a by 0.28% and c by 0.45%.", "The r²SCAN+rVV10 gap changes by −1 meV when squeezed and by +1 meV when stretched, so dE/d ln V is 0.11 eV and dE/dP is −1.9 meV per GPa.", "The least direct gap changes by +32 meV when squeezed and by −34 meV when stretched, so its dE/d ln V is −3.32 eV and its dE/dP is 57.6 meV per GPa.", "A slope of under 1 eV in the volume is within the method's error, so even its sign is unsure.", "The remaining notes are on the crystal's structure and ground state.", "The crystal lies 21 meV per atom above another structure of this formula, a measured one (COD 7209317) in space group P6_3/mmc.", "In r²SCAN+rVV10, a gap as narrow as this crystal's is often half the real one, or less."]}, "run_times": {"this_property": ["r²SCAN+rVV10 relaxation in a fixed cell, 5 runs (3 atoms, 648 k-points, 1 step): 5 to 7 s each on 4 vCPUs (AMD EPYC), summing to 30 s.", "r²SCAN+rVV10 single point with band energies, 3 runs (3 atoms, 7×7×7 k-mesh, bands at 58 k-points): 7 to 8 s each on 4 vCPUs (AMD EPYC), summing to 23 s.", "Together these used 3.5 vCPU-minutes."]}}